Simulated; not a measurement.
{"formula": "Ag2BeSnTe4", "space_group": "I-42m", "property": "effective masses", "method": {"name": "HSE06 with spin–orbit coupling and without phonons, as the bare bands' conductivity masses, averaged over each edge's carriers at 300 K", "program": "dft"}, "notes": ["Coordinates of k are in the reciprocal axes of the conventional cell.", "The remaining notes are on the crystal's structure and ground state.", "r²SCAN+rVV10 puts Cu's and Ag's filled d levels too high, so such a compound's gap is typically 0.6 to 1.1 eV too narrow, and can close."], "caution": "Some of these results are doubtful; see the notes after them.", "values": {"electron_mass_mₑ": 0.24, "electron_mass_in_the_lightest_direction_mₑ": 0.19, "electron_mass_in_the_heaviest_direction_mₑ": 0.53, "electron_density_of_states_mass_mₑ": 0.44, "effective_density_of_conduction_states_at_300_K_per_cm3": 7.4e+18, "hole_mass_mₑ": 0.19, "hole_mass_in_the_lightest_direction_mₑ": 0.14, "hole_mass_in_the_heaviest_direction_mₑ": 0.49, "hole_density_of_states_mass_mₑ": 0.15, "effective_density_of_valence_states_at_300_K_per_cm3": 1.4e+18}, "structure": {"cell": {"a": 6.048, "c": 13.03}, "sites": [["Ag", "4d", 0, 0.5, 0.25], ["Be", "2a", 0, 0, 0], ["Sn", "2b", 0, 0, 0.5], ["Te", "8i", 0.2259, 0.2259, 0.1181]], "relaxed_in": "r²SCAN+rVV10", "starting_structure": "a calculated one, made by putting other elements into a structure from the Materials Project or the Crystallography Open Database and relaxing it with the learned potential PET-OMat"}, "ground_state": {"method": "r²SCAN+rVV10", "program": "dft", "energy_above_hull_meV_per_atom": 59, "magnetic_order": "none"}, "notes_on_the_results": {"notes": ["Electrons at 300 K, from the DFT code's levels in HSE06, with spin–orbit coupling. The sums are on a k-mesh of 93,312 points, calculated only where there are carriers. HSE06's levels were found at 346 distinct points, and give a gap of 0.07 eV. Of the electrons, 7% lie in one valley at Γ and 93% in two valleys at the zone-boundary point k = (0.5, 0.5, 0), at the same level.", "Over all their valleys, the conductivity mass is 0.19 mₑ in the ab plane and 0.53 along c, with a harmonic mean of 0.24. The density-of-states mass is 0.44 mₑ, and so the complexity factor is 2.6, which is that mass over the conductivity mass's harmonic mean in all three directions, both unrounded, to the power 3/2. Among the calculated states within 0.1 eV of the edge and the valleys within 0.2 eV, the next band lies at least 1.37 eV higher at the same wavevector.", "HSE06 can misplace one valley against another by 0.1 eV. The assured values, the least that such an error leaves, are 0.086 mₑ for the density-of-states mass and 0.7 for the complexity factor, with no valley beyond 0.2 eV moved towards the edge. Within such an error, in any valley, the conductivity mass is about 0.11 to 0.27 mₑ as the harmonic mean, 0.082 to 0.21 in the lightest direction and 0.24 to 0.59 in the heaviest.", "By our limits, HSE06 was made self-consistent on a thinned k-mesh here. In our tests such a mesh left light masses up to 7% off where the direct gap was under 0.8 eV.", "The least direct gap is only 0.07 eV. Light masses often go nearly as that gap, and then share HSE06's error in it. Their mean at 300 K can be well above the mass at the edge itself.", "Holes at 300 K, from the DFT code's levels in HSE06, with spin–orbit coupling. The sums are on a k-mesh of 107,648 points, calculated only where there are carriers. HSE06's levels were found at 308 distinct points, and give a gap of 0.07 eV. The holes lie in one valley at Γ.", "Over all their valleys, the conductivity mass is 0.14 mₑ in the ab plane and 0.49 along c, with a harmonic mean of 0.19. The density-of-states mass is 0.15 mₑ, and so the complexity factor is 0.7, which is that mass over the conductivity mass's harmonic mean in all three directions, both unrounded, to the power 3/2. Among the calculated states within 0.1 eV of the edge, the next band lies at least 0.19 eV lower at the same wavevector. At the centre of the edge's valley, the two are 0.26 eV apart."], "on_the_method": {"known_error": "We have no test on so narrow a gap, and in our tests on 15 crystals without moments and with gaps over 1 eV, HSE06's electron masses were typically 10% from the measured ones, while holes' are less sure."}}, "run_times": {"this_property": ["HSE06 single point with band energies, 3 runs (8 atoms, 75 k-points): from 66 s (bands at 5 k-points) to 91 s (bands at 3 k-points) on 16 vCPUs, summing to 3.9 min.", "HSE06 single point (8 atoms, 75 k-points): 32 s on 16 vCPUs (AMD EPYC).", "r²SCAN single point with band energies, 2 runs (8 atoms, 32 k-points, bands at 41 k-points): 19 s each on 4 vCPUs (AMD EPYC).", "HSE06+SOC single point with band energies, 74 runs (8 atoms, 32 k-points): from 2.0 min (bands at 1 k-point) to 29 min (bands at 11 k-points) on 16 vCPUs, summing to 13 h.", "Together these used 209 vCPU-hours."]}}